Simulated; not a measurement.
{"formula": "Mg6Rh2Cu", "space_group": "P-3m1", "property": "electric field gradients and quadrupole couplings", "method": {"name": "r²SCAN", "program": "dft", "known_error": "In our tests on 74 crystals, 83 quadrupole couplings of various elements lay typically 10% from the measured ones, and within 25% four times in five, though small ones can be far off."}, "notes": ["The gradients are for atoms at rest. Vzz is the tensor's principal value of largest size. A coupling is the size of eQVzz/h, for the isotope's tabulated quadrupole moment Q (Stone, IAEA, INDC(NDS)-0833, 2021). A site's number counts its element's sites in the structure's order."], "caution": "Some of these results are doubtful; see the notes after them.", "values": {"sites": {"Mg1": {"Vzz_1e21_V_per_m2": 1.24, "asymmetry": 0.0, "isotope": "25Mg", "quadrupole_coupling_size_MHz": 5.98, "highest_NQR_line_MHz": 1.79}, "Mg2": {"Vzz_1e21_V_per_m2": 0.25, "asymmetry": 0.0, "isotope": "25Mg", "quadrupole_coupling_size_MHz": 1.21, "highest_NQR_line_MHz": 0.362}, "Mg3": {"Vzz_1e21_V_per_m2": -1.05, "asymmetry": 0.0, "isotope": "25Mg", "quadrupole_coupling_size_MHz": 5.06, "highest_NQR_line_MHz": 1.52}, "Rh": {"Vzz_1e21_V_per_m2": -1.41, "asymmetry": 0.0}, "Cu": {"Vzz_1e21_V_per_m2": 0.86, "asymmetry": 0.0, "Vzz_axis": "along c (towards a neighbouring Mg)", "isotope": "63Cu", "quadrupole_coupling_size_MHz": 4.57, "highest_NQR_line_MHz": 2.28}}}, "structure": {"cell": {"a": 4.525, "c": 8.44}, "sites": [["Mg", "2c", 0, 0, 0.2993], ["Mg", "2d", "1/3", "2/3", 0.093], ["Mg", "2d", "1/3", "2/3", 0.4374], ["Rh", "2d", "1/3", "2/3", 0.7644], ["Cu", "1a", 0, 0, 0]], "relaxed_in": "r²SCAN", "starting_structure": "a calculated one from the Alexandria database"}, "ground_state": {"method": "r²SCAN", "program": "dft", "energy_above_hull_meV_per_atom": 60, "magnetic_order": "none"}, "notes_on_the_results": {"notes": ["At Cu, a coarser mesh of k-points changes the gradient by 8%.", "By Löwdin's projections, Cu's d orbitals hold 9.87 electrons, and dxy + dx²−y² − (dxz + dyz)/2 − dz² is 0.00, with z along the axis of Vzz. These counts move charge from anions to cations, so they compare only between sites with like neighbours, and to about 0.03 electron. A positive imbalance makes Vzz more positive, but uneven p orbitals, which aren't counted, often outweigh it.", "At Mg1, Mg2, Mg3 and Rh, a coarser mesh of k-points may change the gradient by up to a quarter, or by 0.04 × 10²¹ V/m² where it is small."]}, "run_times": {"this_property": ["r²SCAN single point with electric field gradients, 2 runs (9 atoms): 13 s (1,536 k-points) and 16 s (3,087 k-points) on 16 vCPUs (Intel Xeon).", "r²SCAN single point (9 atoms, 726 k-points): 35 s on 4 vCPUs (Intel Xeon).", "Together these used 10 vCPU-minutes."]}}